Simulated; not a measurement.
{"formula": "Ba3CeRu2O9", "space_group": "P6_3/mmc", "property": "refractive index and optical absorption", "method": {"name": "r²SCAN by independent particles, moved to HSE06's gap, without excitons, local fields, phonons or spin–orbit coupling", "program": "dft", "known_error": "We have no test on magnets, and in our tests on 54 other crystals with direct gaps over 1.2 eV, it missed the refractive index measured below the gap by 3% on average."}, "notes": ["The onsets share the error of HSE06's gap. In our one test on a magnet of a 4d or 5d metal HSE06's gap was about 2 eV wider than the measured one, and in 44 magnetic insulators of 3d metals it missed by 0.7 eV on average.", "The remaining notes are on the crystal's structure and ground state.", "r²SCAN can choose the wrong magnetic order, or give one to a crystal that really has none."], "caution": "Some of these results are doubtful; see the notes after them.", "values": {"refractive_index_at_long_wavelengths": 2.61, "electronic_permittivity": 6.81, "refractive_index_at_589_nm": 2.35, "refractive_index_at_589_nm_by_polarisation": {"across c": 2.11, "along c": 2.78}, "birefringence_at_long_wavelengths": 0.382, "birefringence_at_589_nm": 0.694, "abbe_number": null, "onset_of_direct_absorption_at_1_per_μm_eV": 1.58, "onset_above_band_gap_eV": 0.02, "onset_of_direct_absorption_at_10_per_μm_eV": 1.87, "direct_absorption_at_589_nm_per_μm": 22, "efficiency_of_an_ideal_solar_cell_0.5_μm_thick_by_direct_absorption_percent": 30.1}, "structure": {"cell": {"a": 5.907, "c": 14.654}, "sites": [["Ba", "2b", 0, 0, 0.25], ["Ba", "4f", "1/3", "2/3", 0.1002], ["Ce", "2a", 0, 0, 0], ["Ru", "4f", "1/3", "2/3", 0.6658], ["O", "6h", 0.5096, 0.0192, 0.25], ["O", "12k", 0.1756, 0.3512, 0.5886]], "relaxed_in": "r²SCAN", "starting_structure": "a measured one from the Crystallography Open Database"}, "ground_state": {"method": "r²SCAN", "program": "dft", "energy_above_hull_meV_per_atom": 0, "magnetic_order": "antiferromagnetic"}, "notes_on_the_results": {"notes": ["Every transition is moved up by 1.35 eV, which makes the least direct gap 1.58 eV, as in HSE06. The band gap in HSE06 is 1.56 eV, and without phonons nothing is absorbed between the two.", "The transition across r²SCAN's least direct gap is forbidden or nearly so: its Kane energy 2|p|²/m is under 0.01 eV. No transition at that point up to 3.0 eV higher has a mean Kane energy of 1 eV.", "The polarisations' onsets lie close together: their spread, from where one reaches 1 per μm to where all do, is 0.07 eV.", "Up to 9 eV, the mean ε₂, smoothed, has 5 peaks, of which the lowest in energy and the most prominent are 7.4 at 2.0 eV, 4.9 at 3.5 eV, 3.5 at 5.7 eV and 6.7 at 7.1 eV.", "Light of 589 nm lies above the direct gap, so the index there is the real part of a complex one, which we haven't tested and which can change fast with the wavelength. The mean index doesn't rise from 656 nm to 486, where it is 4.15 and 2.67, so it has no Abbe number.", "Sunlight (AM1.5G) offers 26.8 mA/cm² above the band gap of 1.56 eV, of which a film 500 nm thick on a mirror, with no reflection at its front, absorbs 25.8. With only the radiative loss of a perfect absorber with that gap, a film's efficiency would be 30.1%. That is as uncertain as the absorption near the edge.", "The shift exceeds the gap that it corrects, so the strength of the absorption near the edge is uncertain. Where that absorption is strong, the index is uncertain too, even at long wavelengths. In a magnet one shift for all transitions is crude, and those within an ion's own shell, which colour many such crystals, are missing. Its magnetic order, with its orbitals, has less symmetry than the given structure, and so adds to any difference between polarisations. Domains, or warmth, would average that part out. r²SCAN misplaces the f levels of Ce, so the transitions from or to them are unreliable.", "The order of its spins splits polarisations that the given structure makes alike, so the spread of the onsets is unsure, and the birefringence may owe something to that order.", "HSE06 can hold up moments and open a false gap in a compound of a 4d or 5d metal that is really a metal, as many ruthenates and molybdates are.", "The remaining notes are on the crystal's structure and ground state.", "A distortion to a lower symmetry shifts atoms by up to 0.05 Å, which is averaged out in the structure that is given.", "Without a U, the gap in r²SCAN of a compound with moments on an open d shell can be several times too narrow.", "The ground state leaves out spin–orbit coupling, which is strong on Ru, and can change or remove the moments, and with them the order and any gap."]}, "run_times": {"this_property": ["HSE06 single point with band energies (60 atoms, 6 k-points, bands at 10 k-points, spin-polarised): 30 min on 32 vCPUs (AMD EPYC).", "r²SCAN single point with independent-particle optics, 2 runs (60 atoms, 48 k-points, spin-polarised): 7.9 min (1 k-point for the optics, 217 empty bands) and 2.4 h (333 empty bands) on 16 vCPUs (AMD EPYC).", "Together these used 57 vCPU-hours."]}}